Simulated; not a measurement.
{"formula": "C8H12Cl2N4Zn", "space_group": "P-1", "property": "band gap", "method": {"name": "HSE06, without phonons or spin–orbit coupling, but for the values that name the coupling", "program": "dft", "known_error": ""}, "notes": ["HSE06's band edges were sought on its k-mesh, at points where the ground state's bands lie at or near their edges, and where its own levels pointed to a narrower gap. So a place that symmetry doesn't fix is usually taken from those bands, and is only rough.", "Coordinates of k are in the reciprocal axes of the conventional cell."], "values": {"band_gap_eV": 3.54, "gap_type": "indirect, but nearly direct", "valence_top_at": "near k = (0.24, 0.07, −0.26)", "conduction_bottom_at": "Γ", "least_direct_gap_eV": 3.57, "least_direct_gap_at": "zone-boundary point k = (0, 0, 0.5)", "band_gap_with_spin_orbit_eV": 3.54}, "structure": {"cell": {"a": 6.874, "b": 8.867, "c": 9.891, "alpha": 70.19, "beta": 75.08, "gamma": 84.02}, "sites": [["Zn", "2i", 0.1809, 0.3708, 0.1721], ["C", "2i", 0.0609, 0.9234, 0.7014], ["C", "2i", 0.1519, 0.0768, 0.6813], ["C", "2i", 0.1491, 0.8323, 0.5981], ["C", "2i", 0.1663, 0.5934, 0.5543], ["C", "2i", 0.191, 0.0813, 0.0775], ["C", "2i", 0.2904, 0.8944, 0.465], ["C", "2i", 0.3068, 0.6573, 0.421], ["C", "2i", 0.3811, 0.1776, 0.9929], ["N", "2i", 0.0876, 0.1441, 0.1946], ["N", "2i", 0.0859, 0.6817, 0.6401], ["N", "2i", 0.3318, 0.3496, 0.9646], ["N", "2i", 0.3664, 0.8082, 0.3755], ["H", "2i", 0.0522, 0.1458, 0.7446], ["H", "2i", 0.0909, 0.0967, 0.0035], ["H", "2i", 0.1172, 0.4703, 0.593], ["H", "2i", 0.1944, 0.1509, 0.5651], ["H", "2i", 0.2277, 0.9535, 0.1197], ["H", "2i", 0.2363, 0.3873, 0.8956], ["H", "2i", 0.2922, 0.0505, 0.719], ["H", "2i", 0.342, 1.0168, 0.4279], ["H", "2i", 0.3693, 0.5842, 0.3509], ["H", "2i", 0.4462, 0.1501, 0.8906], ["H", "2i", 0.4583, 0.4162, 0.9153], ["H", "2i", 0.4925, 0.1474, 0.0598], ["Cl", "2i", 0.1284, 0.6431, 0.1077], ["Cl", "2i", 0.4313, 0.3123, 0.2975]], "relaxed_in": "r²SCAN+rVV10", "starting_structure": "a measured one from the Crystallography Open Database"}, "ground_state": {"method": "r²SCAN+rVV10", "program": "dft", "energy_above_hull_meV_per_atom": 189, "band_gap_eV": 2.37, "magnetic_order": "none"}, "notes_on_the_results": {"notes": ["Spin–orbit coupling doesn't change the gap in r²SCAN on this structure, and so is taken not to change HSE06's.", "The remaining notes are on the crystal's structure and ground state.", "Its volume ends 6% smaller than in the measured structure from which it began. The calculation leaves out thermal and zero-point expansion."]}, "run_times": {"this_property": ["HSE06 single point with band energies (54 atoms, 24 k-points, bands at 5 k-points): 36 s on 32 vCPUs (Intel Xeon).", "r²SCAN single point, 2 runs (54 atoms): 8 s (24 k-points) and 17 s (80 k-points) on 16 vCPUs (Intel Xeon).", "r²SCAN single point with band energies, 2 runs (54 atoms, 24 k-points): 12 s (bands at 30 k-points) and 29 s (bands at 84 k-points) on 16 vCPUs (Intel Xeon).", "r²SCAN+SOC single point with band energies (54 atoms, 24 k-points, with a search for the band edges over many further k-points): 26 s on 16 vCPUs (Intel Xeon).", "Together these used 44 vCPU-minutes.", "Of these, the runs added for a study of the band edges with spin–orbit coupling (methods run: r²SCAN, r²SCAN+SOC) used 25 vCPU-minutes.", "A calculation may also rest on runs that weren't added for it."]}}